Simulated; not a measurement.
{"formula": "BaLaGaO4", "space_group": "P2_12_12_1", "property": "electric field gradients and quadrupole couplings", "method": {"name": "r²SCAN", "program": "dft", "known_error": "In our tests on 74 crystals, 83 quadrupole couplings of various elements lay typically 10% from the measured ones, and within 25% four times in five, though small ones can be far off."}, "notes": ["The gradients are for atoms at rest. Vzz is the tensor's principal value of largest size. A coupling is the size of eQVzz/h, for the isotope's tabulated quadrupole moment Q (Stone, IAEA, INDC(NDS)-0833, 2021). A site's number counts its element's sites in the structure's order.", "The remaining notes are on the crystal's structure and ground state.", "The gap in r²SCAN is typically 20 to 30% too narrow, by our tests."], "caution": "Some of these results are doubtful; see the notes after them.", "structure": {"cell": {"a": 5.913, "b": 7.264, "c": 10.011}, "sites": [["Ba", "4a", 0.0096, 0.0812, 0.4207], ["La", "4a", 0.0146, 0.2469, 0.7997], ["Ga", "4a", 0.0143, 0.5317, 0.4158], ["O", "4a", 0.0016, 0.4007, 0.5746], ["O", "4a", 0.1473, 0.7516, 0.4633], ["O", "4a", 0.2415, 0.4421, 0.3043], ["O", "4a", 0.2457, 0.9879, 0.1808]], "relaxed_in": "r²SCAN", "starting_structure": "a measured one from the Crystallography Open Database"}, "values": {"sites": {"Ba": {"Vzz_1e21_V_per_m2": -11.5, "asymmetry": 0.86, "isotope": "137Ba", "quadrupole_coupling_size_MHz": 65.7, "highest_NQR_line_MHz": 36.7}, "La": {"Vzz_1e21_V_per_m2": 9.03, "asymmetry": 0.7, "isotope": "139La", "quadrupole_coupling_size_MHz": 45.0, "highest_NQR_line_MHz": 9.14}, "Ga": {"Vzz_1e21_V_per_m2": 5.54, "asymmetry": 0.81, "Vzz_axis": "at 65° to its shortest bond (to O)", "isotope": "69Ga", "quadrupole_coupling_size_MHz": 22.9, "highest_NQR_line_MHz": 12.6}, "O1": {"Vzz_1e21_V_per_m2": 5.17, "asymmetry": 0.29, "isotope": "17O", "quadrupole_coupling_size_MHz": 3.2, "highest_NQR_line_MHz": 0.946}, "O2": {"Vzz_1e21_V_per_m2": 5.53, "asymmetry": 0.22, "isotope": "17O", "quadrupole_coupling_size_MHz": 3.42, "highest_NQR_line_MHz": 1.02}, "O3": {"Vzz_1e21_V_per_m2": 3.46, "asymmetry": 0.08, "isotope": "17O", "quadrupole_coupling_size_MHz": 2.14, "highest_NQR_line_MHz": 0.641}, "O4": {"Vzz_1e21_V_per_m2": 5.62, "asymmetry": 0.32, "isotope": "17O", "quadrupole_coupling_size_MHz": 3.48, "highest_NQR_line_MHz": 1.02}}}, "ground_state": {"method": "r²SCAN", "program": "dft", "energy_above_hull_meV_per_atom": 0, "magnetic_order": "none"}, "notes_on_the_results": {"notes": ["By Löwdin's projections, Ga's p orbital along the axis of Vzz holds 0.46 electrons, and the two across it 0.48 each on average. These counts move charge from anions to cations, so they compare only between sites with like neighbours, and to about 0.03 electron. So small an imbalance says little about the gradient.", "Where the asymmetry is near 1, Vzz's sign and axis say little."]}, "run_times": {"this_property": ["r²SCAN single point with electric field gradients (28 atoms, 90 k-points): 13 s on 16 vCPUs (AMD EPYC).", "r²SCAN single point (28 atoms, 90 k-points): 26 s on 16 vCPUs (AMD EPYC).", "Together these used 10 vCPU-minutes."]}}